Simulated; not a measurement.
{"formula": "Ba2V2Te2O11", "space_group": "P2_1/m", "property": "band gap under pressure", "method": {"name": "r²SCAN, from cells of slightly less and more volume with the shape and atoms relaxed, at 0 K", "program": "dft", "known_error": "In our tests of r²SCAN on nine mostly stiff crystals without moments, the gap's dE/d ln V was on average 1.0 eV from the measured one and its dE/dP 7 meV per GPa, though a soft crystal's error per GPa can be many times that."}, "notes": ["The slopes leave out spin–orbit coupling, which can change them.", "The remaining notes are on the crystal's structure and ground state.", "In our tests on thirteen oxides of pentavalent V, the gap in r²SCAN was from 13% narrower than the measured one to 30% wider, and more often wider."], "structure": {"cell": {"a": 7.525, "b": 7.684, "c": 9.629, "beta": 93.81}, "sites": [["Ba", "2e", 0.1313, 0.25, 0.3556], ["Ba", "2e", 0.8662, 0.25, 0.9275], ["V", "2e", 0.3887, 0.25, 0.0754], ["V", "2e", 0.6854, 0.25, 0.5131], ["Te", "4f", 0.289, 0.0359, 0.7382], ["O", "2e", 0.1959, 0.25, 0.6464], ["O", "2e", 0.3385, 0.25, 0.8896], ["O", "2e", 0.4846, 0.25, 0.4346], ["O", "2e", 0.6145, 0.25, 0.1175], ["O", "2e", 0.6787, 0.25, 0.6832], ["O", "4f", 0.082, 0.5195, 0.8195], ["O", "4f", 0.1949, 0.5676, 0.5507], ["O", "4f", 0.2957, 0.0751, 0.1422]], "relaxed_in": "r²SCAN", "starting_structure": "a measured one from the Crystallography Open Database"}, "values": {"gap_slope_with_pressure_meV_per_GPa": -26.4, "gap_slope_with_log_volume_eV": 1.19, "least_direct_gap_slope_with_log_volume_eV": 1.03, "hydrostatic_bulk_modulus_GPa": 44.9}, "ground_state": {"method": "r²SCAN", "program": "dft", "energy_above_hull_meV_per_atom": 2, "band_gap_eV": 3.55, "band_gap_with_spin_orbit_eV": 3.54, "magnetic_order": "none"}, "notes_on_the_results": {"notes": ["With 2% less and more volume (steps of 0.02 in ln V), and the shape and atoms relaxed, the pressure changes by +0.96 and −0.84 GPa, which is a bulk modulus of 44.9 GPa. Each 1% of volume changes a by 0.44%, b by 0.22% and c by 0.34%, and the angles too.", "The r²SCAN gap changes by −24 meV when squeezed and by +23 meV when stretched, so dE/d ln V is 1.19 eV and dE/dP is −26.4 meV per GPa.", "The least direct gap changes by −21 meV when squeezed and by +20 meV when stretched, so its dE/d ln V is 1.03 eV and its dE/dP is −23.0 meV per GPa."]}, "run_times": {"this_property": ["r²SCAN relaxation in a fixed cell, 9 runs (34 atoms, 72 k-points): from 43 s (4 steps) to 89 s (8 steps) on 16 vCPUs (AMD EPYC), summing to 9.5 min.", "r²SCAN single point with band energies, 3 runs (34 atoms, 3×3×3 k-mesh, bands at 39 k-points): 18 to 25 s each on 16 vCPUs, summing to 67 s.", "Together these used 2.8 vCPU-hours."]}}